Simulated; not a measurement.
{"material": "amorphous Hf₆₀Ti₄₀ oxide", "family": "amorphous high-κ oxides", "design": {"base": "Hf", "second": "Ti", "second_percent": 40, "third": null, "third_percent": 0, "fourth": null, "fourth_percent": 0, "nitrogen": 0}, "nominal_atomic_percent": {"Hf": 20.0, "O": 66.67, "Ti": 13.33}, "method": "One cell of this glass, which learned potentials quenched from the melt and DFT then relaxed. One cell's values scatter about the glass's. Springs kept the hot anions from pairing. So fast a quench leaves more disorder than a real glass has, and the composition may really crystallise or unmix. VASP then calculated the cells in r²SCAN+rVV10 at one k-point, without spin. A learned potential proposes how the ions follow a strain or a field, and directions in which it slides are pinned. That can leave one cell's modulus a fifth too high. The moduli are Voigt's averages, an upper bound. Neighbours are counted within 1.32 times the cation's usual distance to its three nearest anions, and their means are over the cations. The mean bond length averages each kind of bond's median. The formation energy is from the elements' crystals and molecules, with no correction. The electrons' responses are plain r²SCAN's. The spectrum is of independent electrons on a finer mesh, with the empty bands raised by HSE06's shift. Tauc's line is fitted where α is 30,000 to 200,000 per cm, and no gap is given where it ends well below the cells' lowest transitions. The index is at 633 nm, from ε∞ in a finite field, with that spectrum's dispersion.", "check_against_measurements": {"summary": "Against measurements on dense films and bulk glasses of oxides and oxynitrides, this method's mean error, and its root-mean-square error in a change, were: density 1% low and 5% (45 cases); Young's modulus 18% low and 21% (29 cases); index 1% high and 3% (34 cases); dielectric constant κ 3% low and 37% (76 cases); Tauc gap 13% low and 23% (31 cases, and 1 with no value). Over amorphous materials of all sorts, they were 1% high and 2% for 50 bond lengths, and 1% high and 13% for 53 coordination numbers. No formation energy or thermal conductivity was compared.", "properties": {"density": {"bar": "met", "least_change_taken_as_resolved": "12%"}, "Young's modulus": {"bar": "missed, with an error in a change of 21% (23% among films), against a bar of 11% and 64% for predicting no change", "least_change_taken_as_resolved": "26%"}, "refractive index": {"bar": "missed, with an error in a change of 4.1% among films, against a bar of 3.5% and 19% for predicting no change", "least_change_taken_as_resolved": "7%"}, "dielectric constant κ": {"bar": "missed, with an error in a change of 37% (45% among films), against a bar of 15% and 90% for predicting no change", "least_change_taken_as_resolved": "57%"}, "Tauc gap": {"bar": "missed, with an error in a change of 23%, against a bar of 9% and 39% for predicting no change", "least_change_taken_as_resolved": "26%"}, "mean bond length": {"bar": "missed, with an error in a change of 2.7% among films, against a bar of 2% and 22% for predicting no change", "least_change_taken_as_resolved": "4%"}, "mean coordination number": {"bar": "missed, with an error in a change of 13% (15% among films), against a bar of 10% and 69% for predicting no change", "least_change_taken_as_resolved": "17%"}}}, "atoms_in_the_cell": {"Hf": 20, "O": 66, "Ti": 13}, "density_g_per_cm3": 7.469, "youngs_modulus_gpa": 155.135, "mean_coordination": 6.212, "mean_bond_length_angstrom": 2.051, "formation_energy_ev_per_atom": -3.554, "static_dielectric_constant": 24.15, "refractive_index": 2.231, "tauc_gap_ev": 4.146, "bulk_modulus_gpa": 147.741, "shear_modulus_gpa": 58.542, "electronic_dielectric_constant": 4.765, "hse06_gap_between_levels_at_gamma_ev": 3.933, "failures": [], "structure_from_the_learned_potential": {"cubic_cell_side_angstrom": 10.546, "positions_angstrom": {"Hf": [[5.101, 3.033, 5.008], [9.997, 8.329, 3.527], [2.145, 3.273, 4.029], [5.441, 9.326, 2.174], [2.608, 8.164, 8.174], [2.97, 0.918, 6.419], [7.497, 0.401, 0.129], [1.44, 3.247, 10.51], [9.05, 5.174, 8.637], [6.236, 7.76, 8.284], [6.177, 2.554, 8.488], [7.482, 0.213, 5.367], [0.65, 6.314, 5.799], [2.444, 8.842, 4.51], [8.901, 7.997, 0.439], [4.181, 3.304, 1.035], [0.539, 0.07, 9.582], [3.942, 0.067, 9.768], [6.966, 2.585, 2.417], [3.638, 4.412, 7.595]], "O": [[2.328, 3.029, 8.453], [0.174, 1.497, 8.207], [8.483, 1.613, 1.36], [7.533, 6.209, 7.487], [3.341, 1.855, 10.448], [9.042, 10.077, 4.157], [7.325, 4.77, 1.924], [7.403, 4.132, 9.152], [6.219, 2.991, 0.487], [0.356, 4.483, 4.708], [5.808, 4.154, 6.694], [0.851, 9.785, 3.4], [4.913, 5.231, 1.194], [10.141, 6.552, 7.6], [2.108, 7.585, 6.326], [1.122, 7.268, 3.989], [4.486, 8.822, 8.508], [8.158, 1.659, 9.134], [5.283, 6.96, 6.657], [1.374, 10.238, 5.728], [5.668, 5.142, 4.169], [9.382, 3.578, 7.054], [4.799, 3.907, 9.2], [3.508, 1.745, 4.593], [3.29, 7.037, 1.632], [5.003, 3.049, 2.878], [4.52, 2.023, 7.109], [8.802, 3.109, 3.27], [0.109, 4.102, 9.207], [6.95, 7.262, 4.798], [2.77, 4.739, 0.106], [9.255, 1.674, 5.444], [5.831, 0.725, 9.42], [6.162, 0.648, 1.744], [8.476, 6.102, 10.363], [2.052, 10.047, 0.222], [0.435, 1.543, 0.464], [8.62, 7.284, 2.459], [2.521, 10.439, 8.264], [8.168, 5.03, 4.985], [2.403, 2.964, 2.011], [1.571, 4.925, 7.008], [6.147, 9.692, 4.132], [1.382, 2.26, 5.956], [0.245, 8.171, 1.395], [7.233, 9.023, 0.858], [5.931, 7.278, 2.404], [4.085, 7.5, 4.313], [8.202, 8.298, 8.81], [3.446, 6.244, 8.455], [3.898, 9.695, 5.758], [9.029, 10.25, 6.962], [0.571, 1.893, 3.502], [7.131, 1.641, 6.87], [4.466, 9.236, 0.488], [0.457, 8.864, 8.39], [9.368, 9.968, 10.377], [3.454, 4.087, 5.574], [6.688, 1.833, 4.35], [9.751, 7.865, 5.568], [5.756, 6.543, 9.854], [6.582, 9.267, 6.65], [2.325, 7.6, 10.114], [3.326, 9.363, 2.728], [2.853, 5.084, 3.39], [0.014, 3.92, 1.309]], "Ti": [[5.441, 8.476, 5.397], [6.65, 4.973, 0.159], [6.628, 5.728, 5.975], [2.159, 8.553, 1.277], [9.492, 8.442, 7.447], [3.758, 6.26, 10.433], [9.292, 3.622, 4.948], [7.16, 6.255, 3.187], [0.818, 3.322, 7.462], [8.951, 1.555, 7.504], [0.115, 0.548, 4.683], [4.21, 6.093, 3.067], [10.101, 2.387, 1.948]]}}, "structure_relaxed_by_dft": {"cubic_cell_side_angstrom": 10.527, "positions_angstrom": {"Hf": [[5.103, 3.009, 4.999], [9.989, 8.33, 3.495], [2.146, 3.254, 4.014], [5.464, 9.301, 2.166], [2.599, 8.143, 8.156], [2.948, 0.937, 6.435], [7.489, 0.404, 0.121], [1.438, 3.248, 10.479], [9.027, 5.164, 8.611], [6.235, 7.768, 8.269], [6.151, 2.541, 8.499], [7.472, 0.199, 5.365], [0.648, 6.3, 5.772], [2.432, 8.824, 4.519], [8.893, 7.986, 0.434], [4.167, 3.287, 1.033], [0.54, 0.064, 9.559], [3.927, 0.045, 9.761], [6.953, 2.575, 2.409], [3.644, 4.41, 7.568]], "O": [[2.332, 3.011, 8.414], [0.165, 1.49, 8.192], [8.472, 1.612, 1.36], [7.521, 6.215, 7.472], [3.333, 1.854, 10.407], [9.023, 10.068, 4.136], [7.305, 4.755, 1.919], [7.38, 4.131, 9.123], [6.206, 2.966, 0.471], [0.372, 4.471, 4.69], [5.783, 4.146, 6.693], [0.865, 9.786, 3.415], [4.91, 5.206, 1.19], [10.123, 6.529, 7.567], [2.108, 7.56, 6.307], [1.121, 7.26, 3.973], [4.478, 8.815, 8.503], [8.135, 1.674, 9.124], [5.266, 6.95, 6.655], [1.37, 10.222, 5.744], [5.659, 5.119, 4.173], [9.362, 3.571, 7.038], [4.786, 3.921, 9.2], [3.504, 1.725, 4.596], [3.3, 7.012, 1.63], [4.993, 3.037, 2.879], [4.509, 2.024, 7.123], [8.782, 3.117, 3.253], [0.115, 4.103, 9.174], [6.935, 7.245, 4.797], [2.763, 4.731, 0.102], [9.218, 1.674, 5.435], [5.815, 0.703, 9.417], [6.155, 0.642, 1.741], [8.464, 6.096, 10.33], [2.043, 10.053, 0.239], [0.43, 1.547, 0.447], [8.595, 7.284, 2.443], [2.506, 10.415, 8.261], [8.167, 5.029, 4.983], [2.379, 2.945, 1.996], [1.585, 4.925, 6.988], [6.128, 9.67, 4.133], [1.366, 2.253, 5.936], [0.243, 8.19, 1.395], [7.202, 8.997, 0.841], [5.929, 7.247, 2.405], [4.08, 7.485, 4.319], [8.194, 8.295, 8.797], [3.438, 6.237, 8.439], [3.887, 9.676, 5.778], [9.018, 10.233, 6.929], [0.553, 1.905, 3.512], [7.108, 1.629, 6.869], [4.421, 9.187, 0.515], [0.458, 8.836, 8.37], [9.346, 9.954, 10.353], [3.443, 4.056, 5.554], [6.693, 1.827, 4.346], [9.743, 7.864, 5.539], [5.742, 6.542, 9.843], [6.579, 9.24, 6.653], [2.331, 7.6, 10.098], [3.325, 9.335, 2.736], [2.85, 5.066, 3.379], [0.003, 3.927, 1.294]], "Ti": [[5.402, 8.468, 5.396], [6.635, 4.971, 0.147], [6.603, 5.726, 5.97], [2.198, 8.558, 1.286], [9.477, 8.423, 7.414], [3.763, 6.248, 10.411], [9.281, 3.612, 4.923], [7.169, 6.238, 3.189], [0.82, 3.332, 7.442], [8.929, 1.574, 7.487], [0.116, 0.55, 4.69], [4.211, 6.073, 3.063], [10.087, 2.387, 1.933]]}}, "run_times": ["melt and quench on the learned potential PET-MAD-S 1.6, 6 runs (99 to 102 atoms): 3,367 to 4,366 s each on 4 vCPUs (Intel Xeon).", "r²SCAN+rVV10 relaxation in VASP, 6 runs (99 to 102 atoms): 346 to 2,647 s each on 16 vCPUs (AMD EPYC, Intel Xeon).", "r²SCAN response to a field in VASP, 4 runs (99 to 102 atoms): 944 to 1,844 s each on 16 vCPUs (AMD EPYC, Intel Xeon).", "r²SCAN+rVV10 force constants in VASP, 4 runs (99 to 102 atoms): 697 to 1,982 s each on 16 vCPUs (AMD EPYC, Intel Xeon).", "r²SCAN+rVV10 elastic constants in VASP, 6 runs (99 to 102 atoms): 1,072 to 3,913 s each on 16 vCPUs (AMD EPYC, Intel Xeon).", "HSE06 levels in VASP, 4 runs (99 to 102 atoms): 209 to 369 s each on 16 vCPUs (AMD EPYC, Intel Xeon).", "r²SCAN optical spectrum in VASP, 4 runs (99 to 102 atoms): 543 to 974 s each on 16 vCPUs (AMD EPYC, Intel Xeon)."]}